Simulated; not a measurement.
{"formula": "RbAlThS4", "space_group": "P2_1/m", "property": "electric field gradients and quadrupole couplings", "method": {"name": "r²SCAN+rVV10", "program": "dft", "known_error": "In our tests on 74 crystals, 83 quadrupole couplings of various elements lay typically 10% from the measured ones, and within 25% four times in five, though small ones can be far off."}, "notes": ["The gradients are for atoms at rest. Vzz is the tensor's principal value of largest size. A coupling is the size of eQVzz/h, for the isotope's tabulated quadrupole moment Q (Stone, IAEA, INDC(NDS)-0833, 2021). A site's number counts its element's sites in the structure's order.", "Spin–orbit coupling is left out, which can move the gradients at and beside Th. In our tests it moved some heavy elements' by next to nothing, and Bi's in Bi₂Se₃ by over half.", "We haven't compared a gradient at Th with measurement, so the known error doesn't cover it.", "The remaining notes are on the crystal's structure and ground state.", "The gap in r²SCAN+rVV10 is typically 20 to 30% too narrow, by our tests."], "structure": {"cell": {"a": 6.573, "b": 6.613, "c": 8.991, "beta": 108.72}, "sites": [["Rb", "2e", 0.2349, 0.25, 0.4396], ["Al", "2e", 0.7199, 0.25, 0.8239], ["Th", "2e", 0.2664, 0.25, 0.9459], ["S", "2e", 0.9197, 0.25, 0.6685], ["S", "2e", 0.9312, 0.25, 0.075], ["S", "4f", 0.4878, 0.5069, 0.7934]], "relaxed_in": "r²SCAN+rVV10", "starting_structure": "a calculated one from the Alexandria database"}, "values": {"sites": {"Rb": {"Vzz_1e21_V_per_m2": 2.45, "asymmetry": 0.41, "isotope": "87Rb", "quadrupole_coupling_size_MHz": 7.9, "highest_NQR_line_MHz": 4.06}, "Al": {"Vzz_1e21_V_per_m2": -1.39, "asymmetry": 0.37, "Vzz_axis": "at 16° to its shortest bond (to S)", "isotope": "27Al", "quadrupole_coupling_size_MHz": 4.93, "highest_NQR_line_MHz": 1.44}, "Th": {"Vzz_1e21_V_per_m2": 33.3, "asymmetry": 0.68, "isotope": "229Th", "quadrupole_coupling_size_MHz": 2503, "highest_NQR_line_MHz": 698}, "S1": {"Vzz_1e21_V_per_m2": 5.03, "asymmetry": 0.28, "isotope": "33S", "quadrupole_coupling_size_MHz": 8.45, "highest_NQR_line_MHz": 4.28}, "S2": {"Vzz_1e21_V_per_m2": -2.93, "asymmetry": 0.63, "isotope": "33S", "quadrupole_coupling_size_MHz": 4.91, "highest_NQR_line_MHz": 2.61}, "S3": {"Vzz_1e21_V_per_m2": 2.51, "asymmetry": 0.21, "isotope": "33S", "quadrupole_coupling_size_MHz": 4.21, "highest_NQR_line_MHz": 2.12}}}, "ground_state": {"method": "r²SCAN+rVV10", "program": "dft", "energy_above_hull_meV_per_atom": 51, "magnetic_order": "none"}, "notes_on_the_results": {"notes": ["By Löwdin's projections, Al's p orbital along the axis of Vzz holds 0.60 electrons, and the two across it 0.57 each on average. These counts move charge from anions to cations, so they compare only between sites with like neighbours, and to about 0.03 electron. In our tests an imbalance of under 0.2 electron followed the gradient poorly."]}, "run_times": {"this_property": ["r²SCAN+rVV10 single point with electric field gradients (14 atoms, 96 k-points): 14 s on 16 vCPUs (Intel Xeon).", "r²SCAN+rVV10 single point (14 atoms, 96 k-points): 18 s on 16 vCPUs (Intel Xeon).", "Together these used 8.5 vCPU-minutes."]}}